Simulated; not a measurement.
{"formula": "VMoO5", "space_group": "Cm", "property": "spontaneous polarisation and its reversal", "method": {"name": "r²SCAN+U (U = 1 eV on V and 2.7 eV on Mo), with a search for a non-polar structure from which the Berry phase could be followed, at 0 K", "program": "The DFT code, with our own scripts for that search", "known_error": "The error of these figures isn't known, since our tests against measurement counted no such run."}, "notes": ["The remaining notes are on the crystal's structure and ground state.", "r²SCAN+U can choose the wrong magnetic order, or give one to a crystal that really has none.", "A U can give moments to a compound with one d electron that really has none, as it does the metal SrVO₃, and VO₂, whose ions really pair."], "caution": "Some of these results are doubtful; see the notes after them.", "values": {"spontaneous_polarisation_μC_per_cm2": null, "switching_barrier_upper_bound_meV_per_atom": null, "polar_well_depth_upper_bound_meV_per_atom": null, "ideal_switching_field_upper_bound_MV_per_cm": null, "reference_energy_above_the_crystal_meV_per_atom": null, "reference_structure": {"space_group": "Immm", "cell": {"a": 3.487, "b": 6.181, "c": 7.46}, "sites": [["V", "2a", 0, 0, 0], ["Mo", "2c", 0.5, 0.5, 0], ["O", "2b", 0, 0.5, 0.5], ["O", "4g", 0, 0.3028, 0], ["O", "4i", 0, 0, 0.2571]]}}, "structure": {"cell": {"a": 9.396, "b": 3.748, "c": 6.48, "beta": 131.94}, "sites": [["V", "2a", 0, 0, 0], ["Mo", "2a", 0.1272, 0, 0.675], ["O", "2a", 0.0494, 0, 0.3445], ["O", "2a", 0.2147, 0, 0.1134], ["O", "2a", 0.4149, 0, 0.9339], ["O", "2a", 0.6853, 0, 0.7521], ["O", "2a", 0.916, 0, 0.619]], "relaxed_in": "r²SCAN+U (U = 1 eV on V and 2.7 eV on Mo)", "starting_structure": "a calculated one from the Materials Project"}, "ground_state": {"method": "r²SCAN+U", "program": "dft", "energy_above_hull_meV_per_atom": 64, "magnetic_order": "antiferromagnetic"}, "notes_on_the_results": {"notes": ["No polarisation or barrier is given. The reference is a non-polar structure halfway to the reversed crystal, but its moments aren't the crystal's. Each atom is taken straight to a nearby place of its kind in the reversed copy, so routes on which a group turns far, and most on which layers slide, aren't tried.", "Relaxed with its symmetry held, the reference came out 117 meV per atom above the crystal. It is given with its own axes, origin and order of sites.", "Another reference, in space group Immm, lies 189 meV per atom above the crystal. It gives no polarisation, since the electrons' state and its Berry phase couldn't be followed smoothly to it.", "With a U this crystal's electrons have several states, which weren't searched again in the reference. That could therefore lie lower, so its energy, the well's depth and the field aren't given as values. Where a reference slides back into the crystal, it is relaxed again from a symmetric filling of the orbitals, which can leave it tens of meV per atom too high.", "The remaining notes are on the crystal's structure and ground state.", "The crystal lies 64 meV per atom above another structure of this formula, one from our own calculations in space group P4/n.", "Another structure of this formula, one from the Materials Project in space group P4/n, lies 45 meV per atom below the crystal."]}, "run_times": {"this_property": ["r²SCAN+U relaxation, 6 runs (14 atoms, spin-polarised): from 15 s (120 k-points, 4 steps) to 22 s (120 k-points, 5 steps) on 16 vCPUs (AMD EPYC), summing to 1.8 min.", "r²SCAN+U single point with band energies, 6 runs (14 atoms, spin-polarised): from 16 s (245 k-points, bands at 76 k-points) to 38 s (294 k-points, bands at 428 k-points) on 16 vCPUs (AMD EPYC), summing to 2.5 min.", "r²SCAN+U single point with Berry-phase polarisation, 12 runs (14 atoms, 144 k-points, spin-polarised): 36 to 56 s each on 16 vCPUs (AMD EPYC), summing to 9.1 min.", "Together these used 3.6 vCPU-hours."]}}